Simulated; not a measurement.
{"formula": "AgCrF6", "space_group": "P-1", "property": "band gap", "method": {"name": "HSE06, without phonons or spin–orbit coupling", "program": "dft", "known_error": "In our tests on 44 magnetic insulators of 3d metals, HSE06 missed the measured gap, mostly an edge of absorption, by 0.7 eV on average, and was usually too wide."}, "notes": ["The least direct gap is taken within one spin.", "HSE06's band edges were sought on its k-mesh, at points where the ground state's bands lie at or near their edges, and where its own levels pointed to a narrower gap. So a place that symmetry doesn't fix is usually taken from those bands, and is only rough.", "Coordinates of k are in the reciprocal axes of the conventional cell.", "The remaining notes are on the crystal's structure and ground state.", "r²SCAN+U+rVV10 can choose the wrong magnetic order, or give one to a crystal that really has none.", "With a U, an order of the d orbitals can distort a crystal far more than it really does."], "caution": "The crystal's structure or ground state is in some doubt; see the notes after the results.", "values": {"band_gap_eV": 2.44, "gap_type": "indirect", "valence_top_at": "near k = (−0.59, 0.01, 0.37)", "conduction_bottom_at": "zone-boundary point k = (0, 0.5, 0)", "least_direct_gap_eV": 2.57, "least_direct_gap_at": "zone-boundary point k = (0.5, 0, −0.5)", "sizes_of_the_largest_moments_within_atomic_spheres_μB": {"Cr": 1.6, "Ag": 0.65}}, "structure": {"cell": {"a": 4.845, "b": 4.949, "c": 5.361, "alpha": 113.62, "beta": 91.51, "gamma": 118.91}, "sites": [["Ag", "1a", 0, 0, 0], ["Cr", "1f", 0.5, 0, 0.5], ["F", "2i", 0.1287, 0.5904, 0.2852], ["F", "2i", 0.2751, 0.154, 0.7206], ["F", "2i", 0.4389, 0.1729, 0.2651]], "relaxed_in": "r²SCAN+U+rVV10 (U = 1 eV on Cr)", "starting_structure": "a calculated one from the Alexandria database"}, "ground_state": {"method": "r²SCAN+U+rVV10", "program": "dft", "energy_above_hull_meV_per_atom": 0, "band_gap_eV": 0.69, "magnetic_order": "ferrimagnetic"}, "notes_on_the_results": {"notes": ["Both edges belong to the majority spin.", "The remaining notes are on the crystal's structure and ground state.", "The crystal's relaxation began in space group C2/m with 8 atoms in the primitive cell, and didn't keep that symmetry.", "Against the structure on which the magnetic orders were first compared, the lowest one's relaxation strains the crystal by up to 32.6% and shifts atoms by up to 0.67 Å."]}, "run_times": {"this_property": ["HSE06 single point with band energies (8 atoms, 80 k-points, bands at 9 k-points, spin-polarised): 39 s on 16 vCPUs (AMD EPYC)."]}}